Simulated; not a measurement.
{"formula": "SrZnPoO", "space_group": "P6_3mc", "property": "refractive index and optical absorption", "method": {"name": "r²SCAN with spin–orbit coupling, by independent particles, with the shift that would give HSE06's gap without the coupling, and without excitons, local fields or phonons", "program": "dft", "known_error": "In our tests it missed 15 measured gaps of compounds of Tl, Pb or Bi by 0.4 eV on average, mostly too low, and eight refractive indices were 4% too high."}, "notes": ["Each transition is smeared by 0.1 eV, which limits how well an onset is placed.", "Local fields would lower the index and the absorption most for light polarised perpendicular to its layers. In our tests on four layered semiconductors, that index less the one within the layers was 0.2 to 0.6 too high, so a large birefringence may be half the real one, and a small one many times too small or of the wrong sign.", "The remaining notes are on the crystal's structure and ground state.", "Nearly all the compounds of Po from which the hull is built are copies of like elements' compounds, so a missing competing phase is likelier than usual.", "The ground state's two gaps alone don't show whether spin–orbit coupling has inverted the bands.", "Without spin–orbit coupling, the gap in r²SCAN of a compound of Pb, Bi or Po can be far wider than the real one, as it is in PbTe and Bi₂Te₃.", "With spin–orbit coupling a gap in r²SCAN is usually too narrow, unless the bands are inverted, so it needn't be nearer the real one than the gap without."], "structure": {"cell": {"a": 4.25, "c": 12.628}, "sites": [["Sr", "2b", "1/3", "2/3", 0], ["Zn", "2a", 0, 0, 0.191], ["Po", "2b", "1/3", "2/3", 0.2854], ["O", "2a", 0, 0, 0.0411]], "relaxed_in": "r²SCAN", "starting_structure": "a guess, made by putting other elements into another crystal's structure, with its cell estimated from like compounds, by learned potentials and a fit to DFT's volumes"}, "values": {"refractive_index_at_long_wavelengths": 2.63, "electronic_permittivity": 6.9, "refractive_index_at_589_nm": 2.73, "refractive_index_at_589_nm_by_polarisation": {"across c": 2.82, "along c": 2.54}, "birefringence_at_long_wavelengths": 0.402, "birefringence_at_589_nm": 0.283, "abbe_number": null, "onset_of_direct_absorption_at_1_per_μm_eV": 1.0, "onset_above_band_gap_eV": 0.09, "onset_of_direct_absorption_at_10_per_μm_eV": 3.07, "direct_absorption_at_589_nm_per_μm": 6.5, "efficiency_of_an_ideal_solar_cell_0.5_μm_thick_by_direct_absorption_percent": 27.0}, "ground_state": {"method": "r²SCAN", "program": "dft", "energy_above_hull_meV_per_atom": 26, "magnetic_order": "none"}, "notes_on_the_results": {"notes": ["Every transition is moved up by 0.30 eV, which without the coupling would make the least direct gap 1.63 eV, as in HSE06. The coupling narrows r²SCAN's least direct gap by 0.71 eV, to 0.63 eV, which the shift makes 0.92 eV. It narrows r²SCAN's band gap by 0.72 eV, and the same change turns the 1.63 eV in HSE06 into 0.92 eV.", "Some polarisation reaches 1 per μm at 0.96 eV, and at 2.03 eV all of them do, a spread of 1.07 eV. By axis, it is first reached at 0.96 eV across c and 2.03 eV along c.", "Up to 8 eV, the mean ε₂, smoothed by 0.1 eV, has peaks of 11 at 3.7 eV, 7.7 at 4.5 eV and 7.7 at 5.8 eV.", "Light of 589 nm lies above the direct gap, so the index there is the real part of a complex one, which we haven't tested and which can change fast with the wavelength. The mean index doesn't rise from 656 nm to 486, where it is 2.79 and 2.78, so it has no Abbe number.", "Sunlight (AM1.5G) offers 52.1 mA/cm² above the band gap of 0.92 eV, of which a film 500 nm thick on a mirror, with no reflection at its front, absorbs 46.9. With only the radiative loss of a perfect absorber with that gap, a film's efficiency would be 27.0%.", "Without the coupling, by the same functional and shift, absorption would reach 1 per μm at 1.68 eV, which is 0.05 eV above its band gap of 1.63 eV; the spread between polarisations would be 1.27 eV; at 589 nm the absorption would be 3.8 per μm and the index 2.83; a film's efficiency would be 27.9%."]}, "run_times": {"this_property": ["r²SCAN single point (8 atoms, 54 k-points): 16 s on 4 vCPUs (Intel Xeon).", "HSE06 single point with band energies (8 atoms, 147 k-points, bands at 1 k-point): 69 s on 16 vCPUs (Intel Xeon).", "r²SCAN+SOC single point with band energies (8 atoms, 54 k-points, with a search for the band edges over many further k-points): 70 s on 16 vCPUs (Intel Xeon).", "r²SCAN+SOC single point with independent-particle optics (8 atoms, 243 k-points, 15,552-point k-mesh for the optics, 94 empty bands): 39 min on 32 vCPUs (Intel Xeon).", "r²SCAN single point with independent-particle optics (8 atoms, 243 k-points, 15,552-point k-mesh for the optics, 47 empty bands): 9.1 min on 16 vCPUs (Intel Xeon).", "r²SCAN single point with independent-particle optics (8 atoms, 147 k-points, 47 empty bands, k·p interpolation between the k-points): 7.1 min on 4 vCPUs (Intel Xeon).", "Together these used 25 vCPU-hours."]}}